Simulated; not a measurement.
{"formula": "Ca(OH)Cl", "space_group": "P6_3mc", "property": "relaxed structure and formation energy", "method": {"name": "r²SCAN", "program": "dft", "known_error": "On oxides and halides in our tests, it missed measured formation enthalpies by 0.07 eV per atom and volumes by 1% on average. Its competing phases and elements may have used one too. Put on one zero, their energies agreed within 0.13 meV per atom in nine of ten, but about one magnetic run in fifty ended in another state."}, "notes": ["A learned potential took the relaxation's first steps, and DFT finished it. No distortion of lower symmetry was looked for, except any that an order of spins or orbitals brings, so the crystal may be unstable against one.", "The hull is built from a list of measured and predicted phases of these elements, in the same method. Most of those were relaxed by a learned potential and then loosely by DFT, which in a few left the potential's cell as it was.", "The formation energy leaves out zero-point energy, which matters with so much hydrogen.", "The formation energy is relative to fcc Ca, O₂ molecules, H₂ molecules and Cl₂ molecules.", "Our list of phases has no other structure of this formula, so none was compared.", "The gap in r²SCAN is typically 20 to 30% too narrow, by our tests."], "values": {"formation_energy_eV_per_atom": -2.35, "energy_above_hull_meV_per_atom": 0, "cohesive_energy_eV_per_atom": 4.49, "band_gap_eV": 6.12, "gap_is_direct": true, "least_direct_gap_eV": 6.12, "density_g_per_cm3": 2.42, "volume_Å3_per_atom": 15.87, "magnetic_order": "none", "dimensions_of_bonding": 3, "is_polar": true, "nearest_neighbours_Å": {"O–H": 0.97, "Ca–O": 2.33, "H–Cl": 2.68}, "neighbours": {"Ca": "3 O at 2.33 Å and 4 Cl (3 at 2.87 and 1 at 3.10 Å)", "O": "1 H at 0.97 Å and 3 Ca at 2.33 Å", "H": "1 O at 0.97 Å, facing 3 Cl at 2.68 Å (O–H···Cl 124°)", "Cl": "3 H at 2.68 Å (bonded to other atoms) and 4 Ca (3 at 2.87 and 1 at 3.10 Å)"}, "shortest_distances_of_other_pairs_Å": {"Ca–Ca": 3.87}, "lowest_mixture_of_other_formulas": [{"formula": "Ca(OH)2", "space_group": "P-3m1", "share_of_atoms": 0.625, "formation_energy_eV_per_atom": -2.018, "structure_is_from": "the Materials Project"}, {"formula": "CaCl2", "space_group": "Pbcn", "share_of_atoms": 0.375, "formation_energy_eV_per_atom": -2.74, "structure_is_from": "the Materials Project"}], "energy_above_that_mixture_meV_per_atom": -62}, "structure": {"cell": {"a": 3.866, "c": 9.81}, "sites": [["Ca", "2b", "1/3", "2/3", 0], ["O", "2a", 0, 0, 0.0667], ["H", "2a", 0, 0, 0.1652], ["Cl", "2b", "1/3", "2/3", 0.3164]], "relaxed_in": "r²SCAN", "before_relaxation": {"source": "a calculated one from the Materials Project", "space_group": "P6_3mc", "cell": {"a": 3.87, "c": 9.81}, "sites": [["Ca", "2b", "1/3", "2/3", 0], ["O", "2a", 0, 0, 0.0681], ["H", "2a", 0, 0, 0.1669], ["Cl", "2b", "1/3", "2/3", 0.3166]]}}, "notes_on_the_results": {"notes": ["Through its 3 O and 4 Cl, Ca shares edges with 6 Ca, and corners with 6 Ca.", "The relaxed crystal is itself among the listed phases, one from the Materials Project, and the Materials Project or the COD lists a sample in its space group.", "No moments survive from a start with parallel spins.", "The band gap is direct, at Γ."]}, "run_times": {"relaxation_and_ground_state": ["r²SCAN single point, 2 runs (8 atoms): 8 s (108 k-points, spin-polarised) and 9 s (400 k-points) on 4 vCPUs (AMD EPYC).", "r²SCAN relaxation (8 atoms, 108 k-points, 4 steps): 7 s on 4 vCPUs (AMD EPYC).", "r²SCAN single point with band energies, 2 runs (8 atoms, 108 k-points): 5 s (bands at 3 k-points) and 10 s (bands at 72 k-points) on 4 vCPUs (AMD EPYC).", "Together these used 2.6 vCPU-minutes."]}}